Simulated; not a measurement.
{"material": "amorphous Mg₀.₅Ta₀.₅O₁.₂₇N₀.₃₂ on 4H-SiC", "family": "amorphous insulators on GaN and silicon carbide", "design": {"channel": "4H-SiC", "host": "Mg", "guest": "Ta", "share": 0.5, "nitrogen": 0.2}, "what": "one cell of amorphous Mg₀.₅Ta₀.₅O₁.₂₇N₀.₃₂", "formula": "Mg21Ta21N13O54", "method": "Quenched from the melt with the learned potential PET-MAD, which also gave the vibrations, and relaxed with its cell in r²SCAN (our DFT code). The gap with vibrations is from one snapshot, so its difference from the gap at rest is noisy. A gap is at Γ. It passes over one filled level for every 20 anions, and up to as many empty ones that are spread over fewer than ten atoms. The optical permittivity is from r²SCAN in VASP.", "check_against_measurements": {"summary": "Barriers for holes were compared with 18 photoemission values from three groups, mostly of simple oxides on GaN. A change of insulator within one group's values was 0.63 eV off, against 1.03 eV for predicting no change, but among the metal oxides alone it was hardly better than predicting no change. Barriers for electrons failed the same check (1.6 eV off, no better than no change), and oxynitrides, the interface's own dipole and the other properties are unchecked.", "properties": {"barrier for holes": {"bar": "missed, with an error in a change of 0.63 eV, where 0.5 was allowed and predicting no change gives 1.03", "least_change_taken_as_resolved": "0.65 eV"}}, "failed": {"barrier for electrons": "an error in a change of 1.63 eV, against a bar of 0.50 and 1.60 for predicting no change"}}, "known_limit": "Against 12 measured cases on GaN and SiC, ten of this method's conduction edges were within about 0.8 eV, as often high as low. MgO's was about 3 eV too low, and that of an oxide of Al and Ti 1.5 eV too high. So a change in the barrier for electrons between insulators was no better than predicting none.", "caveats": ["By our own rule, a cell is partly crystallised if its cations' strongest Bragg peak is over half a perfect crystal's. Glassy ones have 0.15 to 0.4 of it, and some lie between.", "The hybrid's gaps of these glasses can miss those of real films by about 2 eV either way. Silica's is 9.9 eV against a measured 8.9 (Afanas'ev and Stesmans, 2000), and MgO's barriers on GaN are 2.3 eV for holes and 0.1 for electrons, against a measured 1.2 and 2.8 (Supardan and colleagues, 2019)."], "quench_ps": 13.8, "partly_crystallised": false, "density_g_cm3": 6.38, "optical_permittivity_zz": 4.059, "gap_ev": {"r2scan": 3.364, "hse06": 4.311, "dielectric_dependent_pbe0": 5.047, "dielectric_dependent_pbe0_with_vibrations": 4.903}, "cations": {"Mg": {"anions_around": 4.857, "median_bond_angstrom": 2.058}, "Ta": {"anions_around": 5.571, "median_bond_angstrom": 1.984}}, "largest_force_left_ev_angstrom": 0.066, "structure_from_learned_potential": {"lattice_angstrom": [[11.181, 0.0, 0.0], [0.0, 11.181, 0.0], [0.0, 0.0, 11.181]], "sites_fractional": [["Ta", 0.0759, 0.0305, 0.4517], ["Mg", 0.8189, 0.8457, 0.0266], ["Ta", 0.907, 0.2635, 0.3388], ["O", 0.0993, 0.0218, 0.051], ["Mg", 0.3025, 0.5869, 0.5187], ["O", 0.5774, 0.1921, 0.6027], ["Mg", 0.4972, 0.5603, 0.7213], ["O", 0.3993, 0.9036, 0.2058], ["O", 0.229, 0.4728, 0.3566], ["N", 0.0332, 0.1972, 0.4741], ["O", 0.755, 0.4779, 0.8279], ["Ta", 0.6101, 0.1066, 0.4547], ["O", 0.9809, 0.6912, 0.5109], ["N", 0.4431, 0.2781, 0.9312], ["O", 0.9013, 0.494, 0.0123], ["O", 0.429, 0.1395, 0.2179], ["Ta", 0.8537, 0.6099, 0.8916], ["O", 0.3222, 0.7502, 0.4617], ["Mg", 0.8608, 0.1169, 0.5993], ["Ta", 0.6118, 0.3656, 0.561], ["Mg", 0.3299, 0.0956, 0.3657], ["Mg", 0.8858, 0.559, 0.4423], ["N", 0.5989, 0.6719, 0.6237], ["O", 0.4661, 0.0251, 0.4464], ["O", 0.3109, 0.9003, 0.7186], ["N", 0.2535, 0.2482, 0.0893], ["O", 0.7863, 0.1837, 0.4206], ["Mg", 0.7369, 0.2797, 0.0954], ["Ta", 0.287, 0.2028, 0.9024], ["O", 0.6621, 0.5362, 0.3022], ["N", 0.9372, 0.1315, 0.2273], ["Ta", 0.2681, 0.7406, 0.7997], ["N", 0.4799, 0.4728, 0.5212], ["O", 0.9752, 0.4114, 0.4221], ["Ta", 0.1232, 0.6834, 0.0425], ["O", 0.7204, 0.0095, 0.5399], ["Ta", 0.5374, 0.995, 0.1662], ["O", 0.9606, 0.7219, 0.0009], ["Ta", 0.9663, 0.7667, 0.6537], ["O", 0.9757, 0.9243, 0.3726], ["Mg", 0.2566, 0.9183, 0.0854], ["Ta", 0.5913, 0.6116, 0.4567], ["O", 0.1723, 0.6095, 0.8669], ["O", 0.2198, 0.8031, 0.9587], ["O", 0.5721, 0.2772, 0.4044], ["N", 0.4383, 0.7955, 0.8719], ["Ta", 0.0974, 0.1459, 0.1667], ["Mg", 0.1658, 0.9874, 0.6893], ["O", 0.2301, 0.004, 0.5131], ["O", 0.8254, 0.3552, 0.2222], ["O", 0.177, 0.4451, 0.5858], ["O", 0.1389, 0.0847, 0.8326], ["Mg", 0.4152, 0.3668, 0.3848], ["Ta", 0.2278, 0.404, 0.1888], ["O", 0.093, 0.3081, 0.2589], ["O", 0.0048, 0.9835, 0.6038], ["O", 0.4623, 0.6217, 0.3231], ["O", 0.332, 0.6218, 0.6971], ["O", 0.1758, 0.0589, 0.2885], ["N", 0.9465, 0.6337, 0.7551], ["O", 0.8414, 0.8517, 0.1936], ["Ta", 0.991, 0.0986, 0.9127], ["Mg", 0.3742, 0.8928, 0.5436], ["O", 0.3599, 0.0252, 0.9679], ["O", 0.5416, 0.5782, 0.8932], ["Mg", 0.6932, 0.0692, 0.9507], ["Ta", 0.5613, 0.7278, 0.9739], ["Mg", 0.1424, 0.4745, 0.7533], ["N", 0.1615, 0.7609, 0.1866], ["O", 0.5614, 0.3835, 0.7287], ["O", 0.1203, 0.8076, 0.7223], ["O", 0.9863, 0.3932, 0.803], ["O", 0.8888, 0.6323, 0.2854], ["O", 0.2022, 0.3366, 0.8555], ["Mg", 0.8309, 0.991, 0.2897], ["Ta", 0.5374, 0.547, 0.1844], ["Mg", 0.5156, 0.2121, 0.7633], ["Ta", 0.8353, 0.3281, 0.7896], ["O", 0.6071, 0.1531, 0.0888], ["N", 0.6132, 0.9006, 0.0449], ["O", 0.7216, 0.4927, 0.5089], ["O", 0.5226, 0.9093, 0.652], ["N", 0.6623, 0.7723, 0.4225], ["O", 0.9083, 0.1572, 0.7737], ["O", 0.7359, 0.7337, 0.9053], ["O", 0.5813, 0.0593, 0.8261], ["O", 0.2829, 0.2565, 0.4248], ["Mg", 0.8257, 0.5223, 0.1708], ["Mg", 0.0536, 0.4003, 0.9717], ["Mg", 0.3306, 0.7526, 0.2878], ["Ta", 0.4419, 0.9645, 0.8207], ["N", 0.4077, 0.4108, 0.1995], ["O", 0.4523, 0.6723, 0.0995], ["O", 0.8108, 0.8333, 0.6687], ["O", 0.002, 0.2329, 0.0107], ["N", 0.1547, 0.511, 0.0875], ["O", 0.6762, 0.6359, 0.1088], ["Mg", 0.5971, 0.4134, 0.905], ["Mg", 0.9909, 0.7763, 0.2724], ["O", 0.3595, 0.1271, 0.7604], ["O", 0.8596, 0.0008, 0.9544], ["Mg", 0.7424, 0.7296, 0.2618], ["Ta", 0.1402, 0.3489, 0.4559], ["Ta", 0.6588, 0.8276, 0.5882], ["Ta", 0.4583, 0.2669, 0.1033], ["O", 0.7426, 0.2568, 0.9185], ["O", 0.5995, 0.3944, 0.088], ["O", 0.7838, 0.3003, 0.6352], ["O", 0.6508, 0.0173, 0.2918]]}, "structure_after_r2scan": {"lattice_angstrom": [[11.014, -0.127, 0.058], [-0.127, 11.083, -0.104], [0.058, -0.104, 11.424]], "sites_fractional": [["Ta", 0.076, 0.0263, 0.4561], ["Mg", 0.8145, 0.8464, 0.0334], ["Ta", 0.902, 0.2672, 0.3327], ["O", 0.0953, 0.0187, 0.05], ["Mg", 0.298, 0.5833, 0.5222], ["O", 0.5791, 0.1914, 0.6018], ["Mg", 0.4932, 0.5638, 0.7218], ["O", 0.3984, 0.9045, 0.2074], ["O", 0.2313, 0.4682, 0.3572], ["N", 0.0252, 0.192, 0.4739], ["O", 0.7534, 0.4774, 0.8265], ["Ta", 0.6094, 0.1079, 0.456], ["O", 0.9797, 0.6857, 0.5227], ["N", 0.4497, 0.2757, 0.9332], ["O", 0.8982, 0.4849, 0.0092], ["O", 0.4288, 0.1404, 0.2132], ["Ta", 0.8515, 0.6096, 0.8967], ["O", 0.3204, 0.7464, 0.4648], ["Mg", 0.8691, 0.1257, 0.5997], ["Ta", 0.604, 0.3694, 0.5578], ["Mg", 0.3304, 0.0914, 0.3598], ["Mg", 0.8848, 0.5605, 0.44], ["N", 0.584, 0.6821, 0.6182], ["O", 0.4652, 0.0198, 0.4391], ["O", 0.315, 0.895, 0.7175], ["N", 0.2527, 0.2456, 0.0864], ["O", 0.7735, 0.2007, 0.4138], ["Mg", 0.7496, 0.2893, 0.0807], ["Ta", 0.2887, 0.2021, 0.9069], ["O", 0.6624, 0.541, 0.3011], ["N", 0.9317, 0.1272, 0.2301], ["Ta", 0.2654, 0.7396, 0.8046], ["N", 0.4726, 0.4742, 0.5186], ["O", 0.9743, 0.4118, 0.4202], ["Ta", 0.1229, 0.6799, 0.0463], ["O", 0.7322, 0.0149, 0.5275], ["Ta", 0.54, 0.9977, 0.1676], ["O", 0.9573, 0.7168, 0.0122], ["Ta", 0.9652, 0.7706, 0.6583], ["O", 0.9738, 0.9174, 0.379], ["Mg", 0.2578, 0.9181, 0.0871], ["Ta", 0.5859, 0.6177, 0.4564], ["O", 0.1696, 0.6049, 0.8759], ["O", 0.2192, 0.802, 0.9609], ["O", 0.5598, 0.2751, 0.4084], ["N", 0.4388, 0.7935, 0.8669], ["Ta", 0.0929, 0.1394, 0.1686], ["Mg", 0.1733, 0.9908, 0.6902], ["O", 0.2334, 0.0037, 0.5137], ["O", 0.8276, 0.358, 0.2176], ["O", 0.1766, 0.4369, 0.5858], ["O", 0.1418, 0.0818, 0.8361], ["Mg", 0.4084, 0.3683, 0.3825], ["Ta", 0.2271, 0.4004, 0.1881], ["O", 0.0921, 0.3031, 0.2594], ["O", 0.0087, 0.9803, 0.6074], ["O", 0.4628, 0.6285, 0.3192], ["O", 0.3178, 0.6099, 0.7029], ["O", 0.1713, 0.0536, 0.2863], ["N", 0.9394, 0.6442, 0.7633], ["O", 0.8417, 0.8513, 0.1957], ["Ta", 0.9904, 0.0972, 0.9125], ["Mg", 0.3756, 0.8932, 0.5434], ["O", 0.3618, 0.024, 0.9668], ["O", 0.5375, 0.5767, 0.8905], ["Mg", 0.6929, 0.0688, 0.9505], ["Ta", 0.5594, 0.7273, 0.9728], ["Mg", 0.1633, 0.4724, 0.754], ["N", 0.1641, 0.7618, 0.1858], ["O", 0.5548, 0.3866, 0.7234], ["O", 0.12, 0.8094, 0.7304], ["O", 0.9939, 0.4, 0.7998], ["O", 0.8938, 0.6326, 0.2869], ["O", 0.2091, 0.3356, 0.8566], ["Mg", 0.829, 0.9858, 0.2987], ["Ta", 0.5396, 0.5486, 0.1846], ["Mg", 0.5215, 0.2109, 0.7614], ["Ta", 0.8404, 0.3304, 0.7867], ["O", 0.6143, 0.1556, 0.0899], ["N", 0.6112, 0.9012, 0.0441], ["O", 0.7159, 0.4982, 0.5086], ["O", 0.5264, 0.9229, 0.6457], ["N", 0.6712, 0.7736, 0.4252], ["O", 0.914, 0.1589, 0.7754], ["O", 0.7338, 0.7339, 0.9086], ["O", 0.5867, 0.059, 0.8238], ["O", 0.2783, 0.2505, 0.4219], ["Mg", 0.8337, 0.525, 0.1675], ["Mg", 0.0581, 0.4014, 0.9664], ["Mg", 0.3277, 0.753, 0.2927], ["Ta", 0.4428, 0.9661, 0.8207], ["N", 0.4099, 0.4096, 0.2006], ["O", 0.4537, 0.669, 0.0971], ["O", 0.8078, 0.8391, 0.6727], ["O", 0.9976, 0.2324, 0.0115], ["N", 0.1547, 0.5078, 0.0918], ["O", 0.681, 0.6376, 0.108], ["Mg", 0.5949, 0.4128, 0.9016], ["Mg", 0.9926, 0.7798, 0.2667], ["O", 0.3617, 0.1237, 0.7633], ["O", 0.8576, 0.9961, 0.9518], ["Mg", 0.7443, 0.726, 0.2648], ["Ta", 0.1373, 0.3452, 0.4549], ["Ta", 0.6607, 0.8352, 0.5869], ["Ta", 0.4652, 0.2679, 0.1015], ["O", 0.7401, 0.257, 0.9101], ["O", 0.6047, 0.398, 0.0845], ["O", 0.7894, 0.3023, 0.6355], ["O", 0.6508, 0.0169, 0.2912]]}, "run_times": ["r²SCAN and HSE06 on the channel's crystal in our DFT code (8 atoms): 8 s on 16 vCPUs (Intel Xeon).", "melt, quench and vibrations of the glass with PET-MAD, 6 runs (109 atoms): 1,885 to 2,444 s each on 4 vCPUs (AMD EPYC).", "r²SCAN relaxation of the glass in our DFT code, 6 runs (109 atoms): 265 to 553 s each on 16 vCPUs (Intel Xeon).", "levels of the glass in our DFT code, once with HSE06 and twice with dielectric-dependent PBE0, 6 runs (109 atoms): 301 to 1,048 s each on 16 vCPUs (Intel Xeon).", "melt and quench of the insulator on the channel with PET-MAD, 10 runs (283 atoms): 1,303 to 3,992 s each on 16 vCPUs (AMD EPYC).", "r²SCAN relaxation of the stack in our DFT code, 10 runs (379 atoms): 223 to 575 s each on 16 vCPUs (Intel Xeon)."]}